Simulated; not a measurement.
{"material": "amorphous SiO₂/largely crystalline HfO₂ with an oxide layer of 75% Nd and 25% Mo", "family": "dipole layers between amorphous silica and largely crystalline hafnia", "design": {"dopant": "Nd", "codopant": "Mo", "share": 25}, "added_cations_1e14_per_cm2": {"Mo": 1.81, "Nd": 5.44}, "method": "Learned potentials made this structure. NEP89 quenched the two films, and PET-MAD relaxed them, and then, with every mass set to 25 u, melted the middle of the stack at 5000 K, held it at 3200 K for 4.5 ps, cooled it to 1400 K in 9 ps and then to 100 K, and relaxed it. r²SCAN in our DFT code at 500 eV (PAW, Γ point, dipole correction) then relaxed it for up to 12 steps, towards 0.12 eV/Å. Atoms tagged 0 stayed where the potentials put them, and those tagged 2 moved as one body. The undoped stacks' and crystalline oxides' values were calculated beforehand in our DFT code, with the same PAW files. A threshold shift is the vacuum step of a blank, which is the same stack with a layer of HfO₂, less this stack's. The learned potential is poor for open 4f shells, so it melted La in place of Nd, and only the DFT relaxation tells the two apart. There Nd is trivalent, with its 4f electrons held in the core, so their levels are left out of the gap.", "check_against_measurements": "This method missed its check: for six elements, differences between mean shifts were 0.32 V off, where 0.25 was allowed and predicting no change gives 0.44. That supports a large change's direction, and not its size. The other quantities are unchecked. No measured shift was compared for Mo. No measured shift was compared for Nd.", "limits": "There is no silicon channel, gate metal or fixed charge, and the layer was put at the interface by hand. The potentials have no explicit long-range electrostatics. PET-MAD's energies favour large dipoles more than r²SCAN's do, so it probably exaggerates differences between layers. The slab's free faces can set its gap. The melt's height is fixed by an assumed volume for each oxide, which the added thickness mostly repeats.", "note": "This is one small glass. Its step scatters from glass to glass by 0.6 to 1.2 V, depending on the layer, so only the mean of many is a prediction. A state's shares are as our DFT code divides it among the atoms, and another division would give other shares.", "caution": "Some of these results are doubtful; see the notes after them.", "zero_of_the_shifts": "The blank only adds HfO₂ to HfO₂, which should shift nothing, yet its vacuum step lies 0.26 ± 0.05 V from that of the stack with no layer, for an unknown cause. So the zero of these shifts is unsure by about that much, and those from the blank were mostly more negative than the measured ones.", "threshold_shift_of_all_cells_V": {"mean": -0.444, "standard_error": 0.076, "cells": 126, "mean_from_the_stack_with_no_layer": -0.181}, "r2SCAN": {"vacuum_step_hafnia_less_silica_eV": -0.821, "slab_gap_eV": 2.912, "highest_filled_state_shares": {"Si": 0.01, "O": 0.94, "Hf": 0.01, "Nd": 0.05, "Mo": 0.0}, "lowest_empty_state_shares": {"Si": 0.0, "O": 0.42, "Hf": 0.02, "Nd": 0.03, "Mo": 0.53}, "threshold_shift_V": -0.785, "largest_force_left_eV_per_angstrom": 0.073, "dopants": {"Mo": {"effective_coordination_number": 3.96, "oxygen_bond_angstrom": 1.768, "share_of_its_oxygens_on_Si": 0.12, "share_of_its_oxygens_on_Hf": 0.38}, "Nd": {"effective_coordination_number": 5.12, "oxygen_bond_angstrom": 2.382, "share_of_its_oxygens_on_Si": 0.33, "share_of_its_oxygens_on_Hf": 0.5}}, "Si_O_Si_bridges": 44, "oxygens_on_one_Si": 10, "O_O_bonds": 0}, "structure_from_the_learned_potentials": {"cell_angstrom": [10.5, 10.5, 30.0], "elements": "Si Si O O Si O O Si O Si Si Si O O O O Si Si O O O O Si O O O O O Si O Si O O O O O Si O Si O Si O O O O O O O O O Si O Si Si Si Si O Si O O O O O Si Si O O O O O O Si O Hf O Hf O O O O O O O O O Hf O Hf Hf O O O O O O Hf Hf O Hf Hf O O O O O O Hf Hf O Hf Hf Hf O O Hf O Hf O O Hf O Hf O O Hf Hf O Hf O O O O O O Hf O O O O Hf O Hf O O Nd O O O O O O Mo Nd Nd O O O O Nd O Nd O O O O Nd Mo", "tags": "01100001000110100010110101011010010101101011100000010111000111101101010122212111112121121221121211112112222111212221222222221211222111221122111111111111111111111111111", "positions_angstrom": [[4.136, 7.156, 6.453], [7.422, 9.757, 12.582], [7.628, 1.883, 10.625], [8.192, 3.64, 8.771], [0.783, 10.255, 6.105], [3.46, 0.611, 9.137], [5.888, 6.121, 8.671], [4.219, 6.365, 11.81], [10.328, 5.417, 8.049], [1.398, 2.364, 6.598], [1.23, 7.497, 6.024], [6.97, 6.783, 13.358], [8.159, 10.403, 13.862], [1.045, 3.868, 6.174], [2.673, 2.789, 10.335], [9.166, 0.664, 8.97], [3.33, 0.616, 7.529], [4.938, 7.411, 9.068], [5.347, 6.4, 12.946], [4.761, 0.127, 6.99], [6.629, 2.778, 12.877], [0.133, 7.543, 12.015], [5.347, 4.935, 7.649], [3.119, 0.657, 11.9], [4.253, 4.158, 8.558], [6.534, 8.521, 13.171], [7.31, 9.97, 7.206], [1.368, 6.474, 9.98], [9.156, 7.748, 11.288], [4.71, 5.647, 6.334], [8.505, 3.168, 10.244], [0.608, 2.029, 7.979], [0.932, 1.259, 5.469], [1.102, 0.694, 10.256], [3.703, 7.352, 8.011], [4.063, 4.882, 11.149], [5.804, 9.42, 7.274], [5.171, 2.539, 10.647], [7.883, 3.892, 12.892], [8.168, 1.87, 6.824], [0.014, 1.454, 9.352], [9.794, 10.191, 6.701], [6.547, 9.494, 19.322], [6.242, 0.292, 12.01], [2.716, 6.875, 12.299], [0.265, 6.257, 5.58], [1.03, 7.616, 7.653], [5.348, 8.243, 6.206], [2.071, 10.156, 7.123], [5.714, 8.797, 8.778], [7.937, 3.423, 7.197], [10.067, 2.686, 10.34], [8.584, 0.428, 7.448], [2.693, 1.118, 10.457], [4.069, 3.638, 10.126], [1.255, 6.376, 11.625], [6.418, 3.913, 7.021], [10.377, 4.962, 6.487], [2.784, 7.264, 5.596], [4.569, 7.405, 10.615], [8.531, 9.257, 11.461], [8.255, 4.289, 11.35], [9.105, 3.095, 13.597], [0.256, 6.779, 8.818], [6.322, 1.844, 11.568], [8.066, 6.84, 12.073], [2.973, 2.084, 6.9], [9.482, 7.42, 9.676], [0.846, 8.879, 5.254], [0.909, 4.901, 12.087], [8.918, 4.305, 6.242], [5.996, 0.47, 19.832], [3.497, 0.378, 24.682], [10.117, 7.376, 23.219], [5.983, 2.126, 22.919], [8.61, 5.711, 20.594], [5.981, 5.626, 22.926], [9.381, 7.256, 17.366], [10.214, 2.112, 16.136], [5.446, 1.359, 15.844], [4.6, 3.525, 20.657], [1.84, 6.912, 17.778], [0.732, 9.124, 22.927], [7.45, 7.132, 14.949], [0.73, 5.627, 22.932], [2.696, 8.536, 17.065], [7.276, 7.403, 20.724], [2.204, 2.127, 24.311], [6.083, 4.058, 18.946], [8.746, 3.875, 24.688], [8.707, 2.132, 22.723], [0.958, 0.589, 13.815], [6.973, 4.118, 17.069], [3.46, 2.133, 22.727], [7.249, 0.448, 21.048], [10.117, 3.876, 23.216], [3.177, 2.107, 20.626], [10.304, 5.542, 19.349], [0.505, 3.598, 19.479], [8.31, 2.176, 20.673], [5.982, 9.125, 22.924], [9.805, 0.42, 21.141], [1.46, 8.805, 15.456], [3.458, 9.124, 22.73], [3.495, 3.876, 24.685], [8.704, 5.625, 22.731], [2.203, 5.625, 24.316], [3.249, 9.043, 20.552], [4.562, 0.583, 18.562], [8.33, 9.151, 20.68], [2.203, 9.124, 24.314], [0.525, 0.384, 19.501], [8.746, 0.379, 24.677], [8.744, 7.376, 24.689], [7.452, 9.124, 24.312], [9.614, 9.333, 19.151], [10.12, 0.376, 23.21], [6.305, 3.875, 24.737], [3.454, 5.625, 22.729], [7.454, 2.127, 24.307], [3.494, 7.375, 24.684], [4.87, 0.377, 23.213], [6.307, 0.378, 24.737], [1.054, 3.874, 24.743], [0.245, 7.544, 18.849], [7.452, 5.625, 24.314], [7.335, 3.972, 20.592], [7.878, 6.144, 16.781], [1.057, 0.377, 24.737], [1.054, 7.378, 24.747], [6.304, 7.376, 24.74], [9.688, 2.063, 19.143], [4.589, 7.52, 21.073], [2.074, 0.22, 20.818], [4.866, 3.876, 23.212], [8.706, 9.122, 22.729], [7.469, 5.779, 18.862], [9.752, 7.446, 20.996], [0.732, 2.128, 22.924], [4.867, 7.374, 23.213], [4.713, 0.44, 20.955], [5.872, 7.449, 19.204], [8.056, 0.324, 16.458], [9.755, 3.804, 21.114], [0.798, 2.705, 12.655], [4.346, 3.224, 17.781], [2.674, 1.256, 16.386], [1.449, 9.554, 18.252], [4.044, 8.451, 18.742], [1.818, 7.747, 20.404], [6.434, 7.518, 17.274], [0.393, 3.746, 16.063], [6.449, 9.266, 15.702], [10.085, 10.175, 15.395], [9.446, 4.768, 15.993], [1.802, 1.978, 19.068], [4.894, 5.674, 18.98], [1.247, 4.102, 17.567], [2.738, 9.668, 13.747], [1.941, 3.734, 20.843], [3.061, 5.734, 20.309], [6.627, 1.904, 19.236], [1.464, 3.865, 14.697], [4.107, 9.167, 15.692], [7.333, 5.117, 13.72], [7.691, 2.356, 15.679], [4.203, 1.603, 17.097]]}, "structure_after_r2SCAN": {"cell_angstrom": [10.5, 10.5, 30.0], "elements": "Si Si O O Si O O Si O Si Si Si O O O O Si Si O O O O Si O O O O O Si O Si O O O O O Si O Si O Si O O O O O O O O O Si O Si Si Si Si O Si O O O O O Si Si O O O O O O Si O Hf O Hf O O O O O O O O O Hf O Hf Hf O O O O O O Hf Hf O Hf Hf O O O O O O Hf Hf O Hf Hf Hf O O Hf O Hf O O Hf O Hf O O Hf Hf O Hf O O O O O O Hf O O O O Hf O Hf O O Nd O O O O O O Mo Nd Nd O O O O Nd O Nd O O O O Nd Mo", "tags": "01100001000110100010110101011010010101101011100000010111000111101101010122212111112121121221121211112112222111212221222222221211222111221122111111111111111111111111111", "positions_angstrom": [[4.136, 7.156, 6.453], [7.288, 9.798, 12.397], [7.611, 1.934, 10.619], [8.192, 3.64, 8.771], [0.783, 10.255, 6.105], [3.46, 0.611, 9.137], [5.888, 6.121, 8.671], [4.078, 6.412, 11.773], [10.328, 5.417, 8.049], [1.398, 2.364, 6.598], [1.23, 7.497, 6.024], [6.831, 6.879, 13.171], [7.974, 10.397, 13.72], [1.045, 3.868, 6.174], [2.624, 2.798, 10.287], [9.166, 0.664, 8.97], [3.33, 0.616, 7.529], [4.938, 7.411, 9.068], [5.218, 6.401, 12.884], [4.761, 0.127, 6.99], [6.634, 2.832, 12.87], [0.037, 7.616, 11.952], [5.347, 4.935, 7.649], [3.034, 0.718, 11.905], [4.253, 4.158, 8.558], [6.337, 8.567, 12.867], [7.31, 9.97, 7.206], [1.348, 6.501, 9.98], [9.073, 7.81, 11.18], [4.71, 5.647, 6.334], [8.514, 3.196, 10.244], [0.608, 2.029, 7.979], [0.932, 1.259, 5.469], [1.09, 0.668, 10.217], [3.703, 7.352, 8.011], [3.883, 4.942, 11.11], [5.804, 9.42, 7.274], [5.144, 2.662, 10.66], [7.872, 3.988, 12.862], [8.168, 1.87, 6.824], [0.005, 1.457, 9.346], [9.794, 10.191, 6.701], [6.064, 9.72, 18.984], [6.136, 0.369, 11.867], [2.593, 6.96, 12.281], [0.265, 6.257, 5.58], [1.03, 7.616, 7.653], [5.348, 8.243, 6.206], [2.071, 10.156, 7.123], [5.714, 8.797, 8.778], [7.937, 3.423, 7.197], [10.068, 2.687, 10.346], [8.584, 0.428, 7.448], [2.667, 1.134, 10.437], [3.999, 3.685, 10.116], [1.138, 6.406, 11.612], [6.418, 3.913, 7.021], [10.377, 4.962, 6.487], [2.784, 7.264, 5.596], [4.481, 7.436, 10.586], [8.446, 9.32, 11.315], [8.252, 4.34, 11.316], [9.077, 3.189, 13.587], [0.256, 6.779, 8.818], [6.289, 1.93, 11.541], [7.946, 6.9, 11.897], [2.973, 2.084, 6.9], [9.46, 7.451, 9.598], [0.846, 8.879, 5.254], [0.77, 4.952, 12.053], [8.918, 4.305, 6.242], [5.505, 0.7, 19.483], [2.981, 0.612, 24.318], [9.601, 7.61, 22.855], [5.467, 2.361, 22.555], [8.105, 5.93, 20.243], [5.465, 5.86, 22.562], [8.988, 7.445, 17.051], [9.852, 2.184, 16.011], [5.184, 1.43, 15.538], [4.096, 3.711, 20.162], [1.453, 7.076, 17.594], [0.216, 9.359, 22.563], [7.25, 7.344, 14.714], [0.213, 5.861, 22.568], [2.252, 8.67, 16.732], [6.8, 7.628, 20.356], [1.688, 2.361, 23.947], [5.612, 4.275, 18.564], [8.229, 4.109, 24.324], [8.19, 2.366, 22.359], [0.646, 0.622, 13.615], [6.648, 4.238, 16.771], [2.943, 2.368, 22.363], [6.751, 0.679, 20.707], [9.6, 4.11, 22.852], [2.662, 2.341, 20.255], [9.804, 5.759, 19.019], [0.014, 3.833, 19.143], [7.817, 2.399, 20.307], [5.466, 9.36, 22.56], [9.318, 0.656, 20.762], [1.006, 8.753, 15.144], [2.941, 9.358, 22.366], [2.979, 4.11, 24.321], [8.187, 5.859, 22.367], [1.687, 5.859, 23.952], [2.803, 9.267, 20.219], [4.112, 0.834, 18.252], [7.834, 9.388, 20.319], [1.687, 9.359, 23.95], [0.031, 0.604, 19.098], [8.23, 0.613, 24.314], [8.228, 7.61, 24.325], [6.936, 9.359, 23.948], [9.158, 9.526, 18.824], [9.604, 0.611, 22.846], [5.788, 4.109, 24.373], [2.938, 5.859, 22.365], [6.938, 2.361, 23.944], [2.978, 7.609, 24.32], [4.354, 0.611, 22.849], [5.79, 0.612, 24.373], [0.538, 4.109, 24.379], [-0.214, 7.74, 18.558], [6.936, 5.859, 23.95], [6.83, 4.198, 20.242], [7.532, 6.285, 16.475], [0.541, 0.611, 24.373], [0.538, 7.612, 24.383], [5.788, 7.611, 24.376], [9.194, 2.296, 18.785], [4.109, 7.714, 20.714], [1.589, 0.416, 20.385], [4.35, 4.11, 22.848], [8.19, 9.356, 22.365], [6.982, 5.994, 18.515], [9.266, 7.666, 20.649], [0.216, 2.362, 22.56], [4.351, 7.608, 22.849], [4.226, 0.66, 20.619], [5.416, 7.667, 18.816], [7.675, 0.349, 16.268], [9.252, 4.024, 20.764], [0.748, 2.693, 12.603], [3.993, 3.44, 17.257], [2.347, 1.432, 15.989], [0.893, 9.803, 17.712], [3.583, 8.701, 18.398], [1.362, 7.989, 20.078], [6.033, 7.71, 16.91], [0.006, 3.838, 15.775], [6.104, 9.398, 15.37], [9.797, 10.294, 15.275], [9.107, 4.93, 15.734], [1.304, 2.215, 18.718], [4.412, 5.903, 18.584], [0.813, 4.306, 17.266], [2.288, 9.543, 13.454], [1.47, 4.011, 20.473], [2.609, 5.988, 19.921], [6.169, 2.119, 18.878], [1.237, 3.888, 14.534], [3.68, 9.251, 15.316], [7.268, 5.239, 13.607], [7.388, 2.398, 15.528], [3.865, 1.774, 16.705]]}, "notes_on_the_results": {"known_limit": "Where our DFT code holds a lanthanide's 4f shell in the core, it uses pslibrary's PAW files with an added f projector. That projector was set by agreement with VASP, so a repeat in VASP isn't wholly independent. "}, "run_times": ["melt and quench of 2 cells with the learned potential PET-MAD, 64 runs (167 atoms): 3,159 to 6,174 s each on 4 vCPUs (AMD EPYC).", "r²SCAN relaxation in our DFT code, 128 runs (167 atoms): 173 to 892 s each on 16 vCPUs (AMD EPYC, Intel Xeon).", "HSE06 single point in our DFT code, 4 runs (167 atoms): 528 to 905 s each on 16 vCPUs (AMD EPYC)."]}